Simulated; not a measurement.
{"material": "monolayer GaS on Cu(111)", "family": "contacts to monolayer semiconductors", "design": {"channel": "GaS", "contact": "Cu", "face": null}, "system": "monolayer GaS on Cu(111)", "channel": "GaS", "contact": "Cu", "contact_structure": "fcc", "contact_face": "(111)", "method": "One unstrained sheet on a slab of the contact, relaxed in r²SCAN+rVV10 by our DFT code, with 0.1 eV of Gaussian smearing, from a structure that the learned potential PET-MAD had chosen and relaxed. The free sheet's HSE06 band edges, with spin–orbit shifts from r²SCAN in VASP, are placed by the electrostatic potential at the sheet's innermost atoms. The values are the cells' weighted mean.", "check_against_measurements": {"summary": "Against published spectra of 18 monolayers on clean conductors (such as those of Bruix et al.), hole barriers were 0.20 eV off (root mean square, and 0.64 at worst), and the change from one channel to another 0.13 eV off, while three monolayer transistors' electron barriers (Xing et al. and Liu et al.) were 0.16 to 0.63 eV under the calculated ones. The change from one contact to another is much less sure: in those spectra it was 0.23 eV off, no better than predicting no change (0.20), and in devices, mostly of thicker flakes that were calculated as one sheet, it was 0.34 eV off against 0.42, a gain that rests on one laboratory's series, with only 5 of 14 large calculated changes measured at half their size or more. One more measured contact gave no result, as its relaxation didn't settle. A later comparison, with one spectrum each of MoSSe, WSSe, PtTe₂, phosphorene, arsenene and PbI₂ (such as that of Sakano et al.), was worse: their hole barriers were 0.38 eV off (0.73 for phosphorene), and a change of channel 0.41 eV, against 0.73 for predicting none. Beyond those, only the dichalcogenides of Mo and W, PtSe₂, InSe and GaSe were compared. The other properties, the metallic compounds and most of the other contacts weren't.", "properties": {"electron barrier": {"bar": "missed, with an error of 0.23 eV in a change of contact in spectra, against 0.20 for predicting no change, though it met the bar in devices and, over all the spectra, for a change of channel", "least_change_taken_as_resolved": "0.45 eV"}, "hole barrier": {"bar": "missed, with an error of 0.23 eV in a change of contact in spectra, against 0.20 for predicting no change, though it met the bar in devices and, over all the spectra, for a change of channel", "least_change_taken_as_resolved": "0.45 eV"}}, "failed": {"a barrier's change between two contacts, against spectra": "an error in a change of 0.23 eV, against a bar of 0.40 and 0.20 for predicting no change, though it beat that against devices"}}, "limits": "This is an ideal, clean and static contact to an undoped sheet, unlike a metal that is evaporated straight onto one. The free sheet's edges are moved rigidly, which leaves out the contact's screening of the gap and the mixing of their states. Barriers read from transistors can be far lower. Only pure Fe, Co and Ni have spin, and no charge density wave is looked for, though a contact's free top layer can relax into one. The sheet can shift one thin slab's work function by up to about 0.3 eV.", "caution": "Some of these results are doubtful; see the notes after them.", "definitions": "The electron barrier is the sheet's conduction edge less the Fermi level, and the hole barrier the Fermi level less its valence edge. The spacing is between the two facing planes of atoms. The work of separation parts the two without letting either relax.", "free_sheet": {"structure": "GaSe type", "lattice_A": [3.576, 3.576], "ionisation_energy_eV": 6.808, "electron_affinity_eV": 3.534}, "values": {"electron_barrier_eV": 0.554, "hole_barrier_eV": 2.721, "work_function_of_slab_underside_eV": 5.049, "vacuum_level_change_on_adding_sheet_eV": -0.953, "rigid_work_of_separation_J_per_m2": 0.577, "spacing_between_outer_planes_A": 2.434}, "cells": [{"contact_thickness": "5 planes", "contact_strains": [-0.0226, -0.0226], "area_A2": 99.67, "weight": 0.5, "values": {"electron_barrier_eV": 0.548, "hole_barrier_eV": 2.726, "work_function_of_slab_underside_eV": 5.038, "vacuum_level_change_on_adding_sheet_eV": -0.947, "rigid_work_of_separation_J_per_m2": 0.582, "spacing_between_outer_planes_A": 2.432}, "largest_force_eV_per_A": 0.01, "structure_from_learned_potential": {"cell_A": [[10.728, 0.0, 0.0], [-5.364, 9.291, 0.0], [0.0, 0.0, 29.478]], "symbols": ["Ga", "Ga", "S", "S", "Ga", "Ga", "S", "S", "Ga", "Ga", "S", "S", "Ga", "Ga", "S", "S", "Ga", "Ga", "S", "S", "Ga", "Ga", "S", "S", "Ga", "Ga", "S", "S", "Ga", "Ga", "S", "S", "Ga", "Ga", "S", "S", "Cu", "Cu", "Cu", "Cu", "Cu", "Cu", "Cu", "Cu", "Cu", "Cu", "Cu", "Cu", "Cu", "Cu", "Cu", "Cu", "Cu", "Cu", "Cu", "Cu", "Cu", "Cu", "Cu", "Cu", "Cu", "Cu", "Cu", "Cu", "Cu", "Cu", "Cu", "Cu", "Cu", "Cu", "Cu", "Cu", "Cu", "Cu", "Cu", "Cu", "Cu", "Cu", "Cu", "Cu", "Cu", "Cu", "Cu", "Cu", "Cu", "Cu", "Cu", "Cu", "Cu", "Cu", "Cu", "Cu", "Cu", "Cu", "Cu", "Cu", "Cu", "Cu", "Cu", "Cu", "Cu", "Cu", "Cu", "Cu", "Cu", "Cu", "Cu", "Cu", "Cu", "Cu", "Cu", "Cu", "Cu", "Cu", "Cu", "Cu", "Cu", "Cu", "Cu", "Cu", "Cu", "Cu", "Cu", "Cu", "Cu", "Cu", "Cu", "Cu", "Cu", "Cu", "Cu"], "positions_A": [[4.041, 6.241, 21.368], [4.045, 6.214, 18.901], [4.043, 8.307, 22.447], [4.005, 8.275, 17.783], [2.253, 9.354, 21.391], [2.259, 9.356, 18.93], [2.25, 11.415, 22.478], [2.253, 11.409, 17.787], [0.464, 12.44, 21.39], [0.472, 12.43, 18.93], [0.472, 14.514, 22.446], [0.481, 14.475, 17.779], [7.62, 6.242, 21.344], [7.637, 6.228, 18.874], [7.612, 8.318, 22.401], [7.618, 8.315, 17.802], [5.811, 9.348, 21.346], [5.798, 9.336, 18.875], [5.82, 11.403, 22.448], [5.793, 11.412, 17.778], [4.031, 12.447, 21.388], [4.026, 12.442, 18.927], [4.041, 14.521, 22.445], [4.089, 14.496, 17.781], [11.195, 6.264, 21.368], [11.214, 6.27, 18.901], [11.18, 8.327, 22.449], [11.212, 8.344, 17.779], [9.407, 9.363, 21.347], [9.413, 9.375, 18.877], [9.39, 11.416, 22.448], [9.39, 11.461, 17.784], [7.6, 12.448, 21.37], [7.584, 12.452, 18.903], [7.611, 14.512, 22.449], [7.614, 14.507, 17.76], [-3.108, 8.315, 15.422], [-2.826, 5.872, 15.247], [-0.854, 7.338, 15.257], [1.107, 8.786, 15.374], [-0.593, 4.9, 15.384], [1.418, 6.356, 15.274], [3.405, 7.846, 15.39], [-0.258, 2.44, 15.379], [1.691, 3.924, 15.274], [3.659, 5.376, 15.276], [5.645, 6.852, 15.256], [-0.0, 0.002, 15.245], [1.977, 1.465, 15.256], [3.956, 2.911, 15.384], [5.919, 4.431, 15.379], [4.231, 0.491, 15.247], [6.218, 1.955, 15.278], [8.176, 3.42, 15.278], [8.468, 0.992, 15.278], [1.412, 0.163, 13.24], [-3.67, 7.009, 13.24], [-1.694, 8.476, 13.24], [5.646, 0.652, 13.24], [-1.412, 6.031, 13.24], [0.565, 7.498, 13.24], [2.541, 8.964, 13.24], [-1.129, 3.586, 13.24], [0.847, 5.053, 13.24], [2.823, 6.52, 13.24], [4.799, 7.987, 13.24], [9.881, 1.141, 13.24], [1.129, 2.608, 13.24], [3.105, 4.075, 13.24], [5.082, 5.542, 13.24], [3.388, 1.63, 13.24], [5.364, 3.097, 13.24], [7.34, 4.564, 13.24], [7.622, 2.119, 13.24], [0.565, 1.304, 11.163], [-4.517, 8.15, 11.163], [2.823, 0.326, 11.163], [4.799, 1.793, 11.163], [-2.258, 7.172, 11.163], [-0.282, 8.639, 11.163], [7.058, 0.815, 11.163], [-1.976, 4.727, 11.163], [0.0, 6.194, 11.163], [1.976, 7.661, 11.163], [3.952, 9.128, 11.163], [9.034, 2.282, 11.163], [0.282, 3.749, 11.163], [2.258, 5.216, 11.163], [4.235, 6.683, 11.163], [2.541, 2.771, 11.163], [4.517, 4.238, 11.163], [6.493, 5.705, 11.163], [6.775, 3.26, 11.163], [-0.282, 2.445, 9.081], [0.0, 0.0, 9.081], [1.976, 1.467, 9.081], [3.952, 2.934, 9.081], [-3.105, 8.313, 9.081], [4.235, 0.489, 9.081], [6.211, 1.956, 9.081], [-2.823, 5.868, 9.081], [-0.847, 7.335, 9.081], [1.129, 8.802, 9.081], [8.469, 0.978, 9.081], [8.187, 3.423, 9.081], [-0.565, 4.89, 9.081], [1.412, 6.357, 9.081], [3.388, 7.824, 9.081], [1.694, 3.912, 9.081], [3.67, 5.379, 9.081], [5.646, 6.846, 9.081], [5.928, 4.401, 9.081], [-1.129, 3.586, 7.0], [9.881, 1.141, 7.0], [1.129, 2.608, 7.0], [3.105, 4.075, 7.0], [1.412, 0.163, 7.0], [3.388, 1.63, 7.0], [5.364, 3.097, 7.0], [-3.67, 7.009, 7.0], [-1.694, 8.476, 7.0], [5.646, 0.652, 7.0], [7.622, 2.119, 7.0], [7.34, 4.564, 7.0], [-1.412, 6.031, 7.0], [0.565, 7.498, 7.0], [2.541, 8.964, 7.0], [0.847, 5.053, 7.0], [2.823, 6.52, 7.0], [4.799, 7.987, 7.0], [5.082, 5.542, 7.0]]}, "structure_after_dft": {"cell_A": [[10.728, 0.0, 0.0], [-5.364, 9.291, 0.0], [0.0, 0.0, 29.478]], "symbols": ["Ga", "Ga", "S", "S", "Ga", "Ga", "S", "S", "Ga", "Ga", "S", "S", "Ga", "Ga", "S", "S", "Ga", "Ga", "S", "S", "Ga", "Ga", "S", "S", "Ga", "Ga", "S", "S", "Ga", "Ga", "S", "S", "Ga", "Ga", "S", "S", "Cu", "Cu", "Cu", "Cu", "Cu", "Cu", "Cu", "Cu", "Cu", "Cu", "Cu", "Cu", "Cu", "Cu", "Cu", "Cu", "Cu", "Cu", "Cu", "Cu", "Cu", "Cu", "Cu", "Cu", "Cu", "Cu", "Cu", "Cu", "Cu", "Cu", "Cu", "Cu", "Cu", "Cu", "Cu", "Cu", "Cu", "Cu", "Cu", "Cu", "Cu", "Cu", "Cu", "Cu", "Cu", "Cu", "Cu", "Cu", "Cu", "Cu", "Cu", "Cu", "Cu", "Cu", "Cu", "Cu", "Cu", "Cu", "Cu", "Cu", "Cu", "Cu", "Cu", "Cu", "Cu", "Cu", "Cu", "Cu", "Cu", "Cu", "Cu", "Cu", "Cu", "Cu", "Cu", "Cu", "Cu", "Cu", "Cu", "Cu", "Cu", "Cu", "Cu", "Cu", "Cu", "Cu", "Cu", "Cu", "Cu", "Cu", "Cu", "Cu", "Cu", "Cu", "Cu"], "positions_A": [[4.047, 6.243, 21.316], [4.046, 6.227, 18.881], [4.044, 8.308, 22.392], [4.011, 8.288, 17.75], [2.255, 9.353, 21.336], [2.258, 9.358, 18.905], [2.253, 11.414, 22.416], [2.253, 11.415, 17.758], [0.467, 12.443, 21.336], [0.47, 12.44, 18.906], [0.476, 14.514, 22.393], [0.483, 14.486, 17.749], [7.626, 6.247, 21.305], [7.638, 6.234, 18.868], [7.617, 8.318, 22.366], [7.618, 8.318, 17.774], [5.82, 9.345, 21.305], [5.804, 9.343, 18.868], [5.826, 11.404, 22.393], [5.799, 11.413, 17.749], [4.037, 12.447, 21.336], [4.033, 12.447, 18.906], [4.048, 14.518, 22.393], [4.083, 14.5, 17.75], [11.199, 6.262, 21.316], [11.214, 6.27, 18.881], [11.186, 8.325, 22.393], [11.208, 8.345, 17.749], [9.406, 9.361, 21.305], [9.413, 9.377, 18.868], [9.395, 11.417, 22.393], [9.396, 11.456, 17.751], [7.606, 12.447, 21.316], [7.593, 12.457, 18.881], [7.617, 14.511, 22.39], [7.618, 14.512, 17.732], [-3.106, 8.313, 15.42], [-2.822, 5.866, 15.264], [-0.85, 7.334, 15.272], [1.112, 8.786, 15.379], [-0.584, 4.893, 15.38], [1.422, 6.353, 15.291], [3.4, 7.838, 15.381], [-0.26, 2.437, 15.38], [1.692, 3.922, 15.29], [3.662, 5.372, 15.29], [5.647, 6.849, 15.272], [-0.001, 0.0, 15.263], [1.979, 1.464, 15.271], [3.959, 2.915, 15.381], [5.924, 4.424, 15.378], [4.236, 0.49, 15.263], [6.219, 1.953, 15.294], [8.18, 3.417, 15.293], [8.468, 0.986, 15.292], [1.412, 0.163, 13.247], [-3.67, 7.009, 13.247], [-1.694, 8.476, 13.247], [5.646, 0.652, 13.247], [-1.412, 6.031, 13.247], [0.565, 7.498, 13.247], [2.541, 8.964, 13.247], [-1.129, 3.586, 13.247], [0.847, 5.053, 13.247], [2.823, 6.52, 13.247], [4.799, 7.987, 13.247], [9.881, 1.141, 13.247], [1.129, 2.608, 13.247], [3.105, 4.075, 13.247], [5.082, 5.542, 13.247], [3.388, 1.63, 13.247], [5.364, 3.097, 13.247], [7.34, 4.564, 13.247], [7.622, 2.119, 13.247], [0.565, 1.304, 11.17], [-4.517, 8.15, 11.17], [2.823, 0.326, 11.17], [4.799, 1.793, 11.17], [-2.258, 7.172, 11.17], [-0.282, 8.639, 11.17], [7.058, 0.815, 11.17], [-1.976, 4.727, 11.17], [0.0, 6.194, 11.17], [1.976, 7.661, 11.17], [3.952, 9.128, 11.17], [9.034, 2.282, 11.17], [0.282, 3.749, 11.17], [2.258, 5.216, 11.17], [4.235, 6.683, 11.17], [2.541, 2.771, 11.17], [4.517, 4.238, 11.17], [6.493, 5.705, 11.17], [6.775, 3.26, 11.17], [-0.282, 2.445, 9.091], [0.0, 0.0, 9.091], [1.976, 1.467, 9.091], [3.952, 2.934, 9.091], [-3.105, 8.313, 9.091], [4.235, 0.489, 9.091], [6.211, 1.956, 9.091], [-2.823, 5.868, 9.091], [-0.847, 7.335, 9.091], [1.129, 8.802, 9.091], [8.469, 0.978, 9.091], [8.187, 3.423, 9.091], [-0.565, 4.89, 9.091], [1.412, 6.357, 9.091], [3.388, 7.824, 9.091], [1.694, 3.912, 9.091], [3.67, 5.379, 9.091], [5.646, 6.846, 9.091], [5.928, 4.401, 9.091], [-1.129, 3.586, 7.015], [9.881, 1.141, 7.015], [1.129, 2.608, 7.015], [3.105, 4.075, 7.015], [1.412, 0.163, 7.015], [3.388, 1.63, 7.015], [5.364, 3.097, 7.015], [-3.67, 7.009, 7.015], [-1.694, 8.476, 7.015], [5.646, 0.652, 7.015], [7.622, 2.119, 7.015], [7.34, 4.564, 7.015], [-1.412, 6.031, 7.015], [0.565, 7.498, 7.015], [2.541, 8.964, 7.015], [0.847, 5.053, 7.015], [2.823, 6.52, 7.015], [4.799, 7.987, 7.015], [5.082, 5.542, 7.015]]}}, {"contact_thickness": "6 planes", "contact_strains": [-0.0226, -0.0226], "area_A2": 99.67, "weight": 0.5, "values": {"electron_barrier_eV": 0.559, "hole_barrier_eV": 2.715, "work_function_of_slab_underside_eV": 5.06, "vacuum_level_change_on_adding_sheet_eV": -0.958, "rigid_work_of_separation_J_per_m2": 0.572, "spacing_between_outer_planes_A": 2.436}, "largest_force_eV_per_A": 0.038, "structure_from_learned_potential": {"cell_A": [[10.728, 0.0, 0.0], [-5.364, 9.291, 0.0], [0.0, 0.0, 31.666]], "symbols": ["Ga", "Ga", "S", "S", "Ga", "Ga", "S", "S", "Ga", "Ga", "S", "S", "Ga", "Ga", "S", "S", "Ga", "Ga", "S", "S", "Ga", "Ga", "S", "S", "Ga", "Ga", "S", "S", "Ga", "Ga", "S", "S", "Ga", "Ga", "S", "S", "Cu", "Cu", "Cu", "Cu", "Cu", "Cu", "Cu", "Cu", "Cu", "Cu", "Cu", "Cu", "Cu", "Cu", "Cu", "Cu", "Cu", "Cu", "Cu", "Cu", "Cu", "Cu", "Cu", "Cu", "Cu", "Cu", "Cu", "Cu", "Cu", "Cu", "Cu", "Cu", "Cu", "Cu", "Cu", "Cu", "Cu", "Cu", "Cu", "Cu", "Cu", "Cu", "Cu", "Cu", "Cu", "Cu", "Cu", "Cu", "Cu", "Cu", "Cu", "Cu", "Cu", "Cu", "Cu", "Cu", "Cu", "Cu", "Cu", "Cu", "Cu", "Cu", "Cu", "Cu", "Cu", "Cu", "Cu", "Cu", "Cu", "Cu", "Cu", "Cu", "Cu", "Cu", "Cu", "Cu", "Cu", "Cu", "Cu", "Cu", "Cu", "Cu", "Cu", "Cu", "Cu", "Cu", "Cu", "Cu", "Cu", "Cu", "Cu", "Cu", "Cu", "Cu", "Cu", "Cu", "Cu", "Cu", "Cu", "Cu", "Cu", "Cu", "Cu", "Cu", "Cu", "Cu", "Cu", "Cu", "Cu", "Cu", "Cu", "Cu", "Cu", "Cu"], "positions_A": [[3.83, 8.477, 23.59], [3.829, 8.473, 21.133], [3.83, 10.542, 24.665], [3.813, 10.533, 20.012], [2.042, 11.575, 23.592], [2.041, 11.575, 21.143], [2.042, 13.64, 24.666], [2.048, 13.633, 20.015], [0.255, 14.67, 23.59], [0.254, 14.666, 21.138], [0.255, 16.737, 24.664], [0.255, 16.721, 20.011], [7.406, 8.477, 23.587], [7.408, 8.474, 21.12], [7.404, 10.542, 24.662], [7.402, 10.552, 20.016], [5.616, 11.574, 23.589], [5.612, 11.577, 21.128], [5.616, 13.638, 24.665], [5.612, 13.645, 20.01], [3.829, 14.671, 23.591], [3.828, 14.67, 21.138], [3.829, 16.738, 24.664], [3.848, 16.734, 20.011], [10.982, 8.479, 23.59], [10.986, 8.479, 21.135], [10.98, 10.544, 24.665], [10.985, 10.553, 20.012], [9.194, 11.575, 23.59], [9.197, 11.577, 21.132], [9.193, 13.639, 24.665], [9.191, 13.653, 20.012], [7.405, 14.67, 23.591], [7.402, 14.67, 21.139], [7.406, 16.737, 24.664], [7.404, 16.729, 20.011], [-3.108, 8.323, 17.403], [-2.831, 5.876, 17.42], [-0.868, 7.347, 17.497], [1.128, 8.812, 17.416], [-0.552, 4.892, 17.467], [1.41, 6.379, 17.444], [3.376, 7.829, 17.426], [-0.29, 2.453, 17.408], [1.684, 3.919, 17.425], [3.669, 5.374, 17.464], [5.641, 6.872, 17.506], [-0.002, 0.011, 17.41], [1.974, 1.469, 17.521], [3.946, 2.952, 17.424], [5.932, 4.408, 17.425], [4.231, 0.501, 17.419], [6.193, 1.952, 17.474], [8.177, 3.444, 17.45], [8.481, 0.993, 17.492], [1.412, 0.163, 15.368], [-3.67, 7.009, 15.368], [-1.694, 8.476, 15.368], [5.646, 0.652, 15.368], [-1.412, 6.031, 15.368], [0.565, 7.498, 15.368], [2.541, 8.964, 15.368], [-1.129, 3.586, 15.368], [0.847, 5.053, 15.368], [2.823, 6.52, 15.368], [4.799, 7.987, 15.368], [9.881, 1.141, 15.368], [1.129, 2.608, 15.368], [3.105, 4.075, 15.368], [5.082, 5.542, 15.368], [3.388, 1.63, 15.368], [5.364, 3.097, 15.368], [7.34, 4.564, 15.368], [7.622, 2.119, 15.368], [0.565, 1.304, 13.276], [-4.517, 8.15, 13.276], [2.823, 0.326, 13.276], [4.799, 1.793, 13.276], [-2.258, 7.172, 13.276], [-0.282, 8.639, 13.276], [7.058, 0.815, 13.276], [-1.976, 4.727, 13.276], [0.0, 6.194, 13.276], [1.976, 7.661, 13.276], [3.952, 9.128, 13.276], [9.034, 2.282, 13.276], [0.282, 3.749, 13.276], [2.258, 5.216, 13.276], [4.235, 6.683, 13.276], [2.541, 2.771, 13.276], [4.517, 4.238, 13.276], [6.493, 5.705, 13.276], [6.775, 3.26, 13.276], [-0.282, 2.445, 11.178], [0.0, 0.0, 11.178], [1.976, 1.467, 11.178], [3.952, 2.934, 11.178], [-3.105, 8.313, 11.178], [4.235, 0.489, 11.178], [6.211, 1.956, 11.178], [-2.823, 5.868, 11.178], [-0.847, 7.335, 11.178], [1.129, 8.802, 11.178], [8.469, 0.978, 11.178], [8.187, 3.423, 11.178], [-0.565, 4.89, 11.178], [1.412, 6.357, 11.178], [3.388, 7.824, 11.178], [1.694, 3.912, 11.178], [3.67, 5.379, 11.178], [5.646, 6.846, 11.178], [5.928, 4.401, 11.178], [-1.129, 3.586, 9.085], [9.881, 1.141, 9.085], [1.129, 2.608, 9.085], [3.105, 4.075, 9.085], [1.412, 0.163, 9.085], [3.388, 1.63, 9.085], [5.364, 3.097, 9.085], [-3.67, 7.009, 9.085], [-1.694, 8.476, 9.085], [5.646, 0.652, 9.085], [7.622, 2.119, 9.085], [7.34, 4.564, 9.085], [-1.412, 6.031, 9.085], [0.565, 7.498, 9.085], [2.541, 8.964, 9.085], [0.847, 5.053, 9.085], [2.823, 6.52, 9.085], [4.799, 7.987, 9.085], [5.082, 5.542, 9.085], [-1.976, 4.727, 7.0], [9.034, 2.282, 7.0], [0.282, 3.749, 7.0], [2.258, 5.216, 7.0], [0.565, 1.304, 7.0], [2.541, 2.771, 7.0], [4.517, 4.238, 7.0], [-4.517, 8.15, 7.0], [2.823, 0.326, 7.0], [4.799, 1.793, 7.0], [6.775, 3.26, 7.0], [6.493, 5.705, 7.0], [-2.258, 7.172, 7.0], [-0.282, 8.639, 7.0], [7.058, 0.815, 7.0], [0.0, 6.194, 7.0], [1.976, 7.661, 7.0], [3.952, 9.128, 7.0], [4.235, 6.683, 7.0]]}, "structure_after_dft": {"cell_A": [[10.728, 0.0, 0.0], [-5.364, 9.291, 0.0], [0.0, 0.0, 31.666]], "symbols": ["Ga", "Ga", "S", "S", "Ga", "Ga", "S", "S", "Ga", "Ga", "S", "S", "Ga", "Ga", "S", "S", "Ga", "Ga", "S", "S", "Ga", "Ga", "S", "S", "Ga", "Ga", "S", "S", "Ga", "Ga", "S", "S", "Ga", "Ga", "S", "S", "Cu", "Cu", "Cu", "Cu", "Cu", "Cu", "Cu", "Cu", "Cu", "Cu", "Cu", "Cu", "Cu", "Cu", "Cu", "Cu", "Cu", "Cu", "Cu", "Cu", "Cu", "Cu", "Cu", "Cu", "Cu", "Cu", "Cu", "Cu", "Cu", "Cu", "Cu", "Cu", "Cu", "Cu", "Cu", "Cu", "Cu", "Cu", "Cu", "Cu", "Cu", "Cu", "Cu", "Cu", "Cu", "Cu", "Cu", "Cu", "Cu", "Cu", "Cu", "Cu", "Cu", "Cu", "Cu", "Cu", "Cu", "Cu", "Cu", "Cu", "Cu", "Cu", "Cu", "Cu", "Cu", "Cu", "Cu", "Cu", "Cu", "Cu", "Cu", "Cu", "Cu", "Cu", "Cu", "Cu", "Cu", "Cu", "Cu", "Cu", "Cu", "Cu", "Cu", "Cu", "Cu", "Cu", "Cu", "Cu", "Cu", "Cu", "Cu", "Cu", "Cu", "Cu", "Cu", "Cu", "Cu", "Cu", "Cu", "Cu", "Cu", "Cu", "Cu", "Cu", "Cu", "Cu", "Cu", "Cu", "Cu", "Cu", "Cu", "Cu", "Cu", "Cu"], "positions_A": [[3.863, 8.497, 23.456], [3.856, 8.474, 21.023], [3.857, 10.558, 24.539], [3.822, 10.54, 19.898], [2.069, 11.601, 23.482], [2.069, 11.602, 21.053], [2.069, 13.666, 24.554], [2.083, 13.655, 19.903], [0.283, 14.691, 23.471], [0.284, 14.674, 21.04], [0.291, 16.762, 24.527], [0.296, 16.728, 19.904], [7.442, 8.503, 23.443], [7.451, 8.492, 21.01], [7.429, 10.57, 24.513], [7.421, 10.58, 19.924], [5.632, 11.6, 23.452], [5.61, 11.606, 21.018], [5.64, 13.661, 24.537], [5.623, 13.667, 19.883], [3.853, 14.7, 23.473], [3.858, 14.7, 21.042], [3.862, 16.77, 24.531], [3.897, 16.76, 19.898], [11.015, 8.514, 23.459], [11.034, 8.522, 21.023], [11.001, 10.574, 24.542], [11.015, 10.6, 19.891], [9.221, 11.61, 23.454], [9.226, 11.628, 21.018], [9.214, 13.668, 24.538], [9.212, 13.695, 19.879], [7.424, 14.694, 23.458], [7.416, 14.7, 21.022], [7.434, 16.76, 24.53], [7.432, 16.755, 19.873], [-3.107, 8.313, 17.396], [-2.828, 5.866, 17.422], [-0.866, 7.335, 17.531], [1.137, 8.802, 17.416], [-0.544, 4.882, 17.492], [1.412, 6.37, 17.448], [3.379, 7.816, 17.434], [-0.285, 2.447, 17.405], [1.693, 3.909, 17.424], [3.678, 5.364, 17.49], [5.645, 6.867, 17.536], [0.001, 0.004, 17.408], [1.979, 1.461, 17.558], [3.951, 2.939, 17.421], [5.935, 4.397, 17.425], [4.233, 0.487, 17.416], [6.196, 1.939, 17.509], [8.18, 3.435, 17.46], [8.486, 0.987, 17.519], [1.412, 0.163, 15.389], [-3.67, 7.009, 15.389], [-1.694, 8.476, 15.389], [5.646, 0.652, 15.389], [-1.412, 6.031, 15.389], [0.565, 7.498, 15.389], [2.541, 8.964, 15.389], [-1.129, 3.586, 15.389], [0.847, 5.053, 15.389], [2.823, 6.52, 15.389], [4.799, 7.987, 15.389], [9.881, 1.141, 15.389], [1.129, 2.608, 15.389], [3.105, 4.075, 15.389], [5.082, 5.542, 15.389], [3.388, 1.63, 15.389], [5.364, 3.097, 15.389], [7.34, 4.564, 15.389], [7.622, 2.119, 15.389], [0.565, 1.304, 13.311], [-4.517, 8.15, 13.311], [2.823, 0.326, 13.311], [4.799, 1.793, 13.311], [-2.258, 7.172, 13.311], [-0.282, 8.639, 13.311], [7.058, 0.815, 13.311], [-1.976, 4.727, 13.311], [0.0, 6.194, 13.311], [1.976, 7.661, 13.311], [3.952, 9.128, 13.311], [9.034, 2.282, 13.311], [0.282, 3.749, 13.311], [2.258, 5.216, 13.311], [4.235, 6.683, 13.311], [2.541, 2.771, 13.311], [4.517, 4.238, 13.311], [6.493, 5.705, 13.311], [6.775, 3.26, 13.311], [-0.282, 2.445, 11.223], [0.0, 0.0, 11.223], [1.976, 1.467, 11.223], [3.952, 2.934, 11.223], [-3.105, 8.313, 11.223], [4.235, 0.489, 11.223], [6.211, 1.956, 11.223], [-2.823, 5.868, 11.223], [-0.847, 7.335, 11.223], [1.129, 8.802, 11.223], [8.469, 0.978, 11.223], [8.187, 3.423, 11.223], [-0.565, 4.89, 11.223], [1.412, 6.357, 11.223], [3.388, 7.824, 11.223], [1.694, 3.912, 11.223], [3.67, 5.379, 11.223], [5.646, 6.846, 11.223], [5.928, 4.401, 11.223], [-1.129, 3.586, 9.142], [9.881, 1.141, 9.142], [1.129, 2.608, 9.142], [3.105, 4.075, 9.142], [1.412, 0.163, 9.142], [3.388, 1.63, 9.142], [5.364, 3.097, 9.142], [-3.67, 7.009, 9.142], [-1.694, 8.476, 9.142], [5.646, 0.652, 9.142], [7.622, 2.119, 9.142], [7.34, 4.564, 9.142], [-1.412, 6.031, 9.142], [0.565, 7.498, 9.142], [2.541, 8.964, 9.142], [0.847, 5.053, 9.142], [2.823, 6.52, 9.142], [4.799, 7.987, 9.142], [5.082, 5.542, 9.142], [-1.976, 4.727, 7.068], [9.034, 2.282, 7.068], [0.282, 3.749, 7.068], [2.258, 5.216, 7.068], [0.565, 1.304, 7.068], [2.541, 2.771, 7.068], [4.517, 4.238, 7.068], [-4.517, 8.15, 7.068], [2.823, 0.326, 7.068], [4.799, 1.793, 7.068], [6.775, 3.26, 7.068], [6.493, 5.705, 7.068], [-2.258, 7.172, 7.068], [-0.282, 8.639, 7.068], [7.058, 0.815, 7.068], [0.0, 6.194, 7.068], [1.976, 7.661, 7.068], [3.952, 9.128, 7.068], [4.235, 6.683, 7.068]]}}], "notes_on_the_results": {"notes": ["some of the sheet's atoms lie about a bond's length from the contact's, so mixed states may lie in its gap"]}, "run_times": ["starting structure from the learned potential PET-MAD, 2 runs (131 to 150 atoms): 162 to 315 s each on 16 vCPUs (AMD EPYC).", "r²SCAN+rVV10 relaxation in our DFT code, 2 runs (131 to 150 atoms): 532 to 1,557 s each on 60 vCPUs (AMD EPYC, Intel Xeon).", "r²SCAN+rVV10 single point in our DFT code, 2 runs (131 to 150 atoms): 421 to 512 s each on 60 vCPUs (Intel Xeon).", "r²SCAN+rVV10 single points on the whole and its two parts in our DFT code, 2 runs (131 to 150 atoms): 148 to 318 s each on 60 vCPUs (AMD EPYC, Intel Xeon)."]}